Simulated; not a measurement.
{"formula": "Cs2CoO3", "space_group": "Cmce", "property": "lattice thermal conductivity", "of": {"temperature_K": 300}, "method": {"name": "the phonons' Boltzmann equation with three-phonon, four-phonon and isotope scattering but none by spins, and wave-like tunnelling between branches, on forces from r²SCAN+U", "program": "The DFT code, phono3py 4.13 and FourPhonon 1.3, with our own scripts for the force constants", "known_error": "In our test of r²SCAN near 300 K on 7 crystals with such strongly damped phonons, it was typically a factor of 1.4 from the measured value, and mostly too low. None of those was a metal or a magnet, or held hydrogen."}, "notes": ["The crystal is taken as perfectly ordered, and any mixing of its elements on one kind of site, as in a solid solution, would usually lower the conductivity, and greatly if their masses differ widely.", "The conductivity is a mean over directions, for the perfect lattice as it is at 0 K, whether or not that survives to this temperature.", "The force constants were fitted to the forces in 30 randomly displaced supercells, with Born charges found by perturbation theory with PBEsol+U, on the crystal as relaxed in that, with a U of 3.32 eV on Co.", "The forces are those of the antiferromagnetic state that was calculated, at 0 K. Heat that the spins carry is left out, and so is their scattering of phonons. That scattering would lower the lattice's part, above all where the spins are disordered. In our test at 300 K, MnF₂, MnO and MnTe, and NiO and Fe₂O₃ with a U, came out at 0.7 to 1.4 times their measured conductivities, but Cr₂O₃ at 3.4 times.", "The strongest bonds set the cubic forces' share, which says little of a loosely held atom.", "The carriers' medians are weighted by the heat that each mode carries, and that of the free path needn't be the product of the other two. These medians follow whichever modes still carry the heat, so more scattering can raise them.", "The carriers' speed along a direction is only its part that way, and the figures that name no direction are of the mean.", "Branches are counted from the lowest at each wavevector.", "The phonons' mesh has 270 wavevectors, and a listed mode's share of the heat is that of all its equivalent wavevectors together. The modes nearest Γ also stand for the longer waves that the mesh misses, so their shares, and those of the lowest frequencies, depend on the mesh. The four-phonon rates are sampled at random, so the lifetime and share of a mode that is scattered mostly that way can be far off.", "Tunnelling between branches is in the conductivity, and is left out of the shares of the heat and of the medians.", "An element's sites are numbered in the order in which the structure lists them.", "The heat capacity and the diffusivity too are the vibrations' alone.", "Wavevectors q are in the reciprocal axes of the conventional cell.", "The remaining notes are on the crystal's structure and ground state.", "In our tests on oxides, the gap in r²SCAN with a U missed measured ones by 0.5 eV on average, and was about as often too wide as too narrow.", "r²SCAN+U can choose the wrong magnetic order, or give one to a crystal that really has none."], "caution": "Some of these results are doubtful; see the notes after them.", "values": {"conductivity_W_per_m_K": 1.1, "conductivity_by_axis_W_per_m_K": {"a": 1.7, "b": 0.71, "c": 0.81}, "isotopically_pure_conductivity_W_per_m_K": 1.1, "conductivity_in_100_nm_grains_W_per_m_K": 0.85, "conductivity_by_axis_within_one_100_nm_grain_W_per_m_K": {"a": 1.4, "b": 0.53, "c": 0.61}, "frequency_below_which_heat_is_carried_in_100_nm_grains_cm-1": {"50%": 38, "90%": 263}, "percent_of_heat_by_the_lowest_three_branches_in_100_nm_grains": 41, "lattice_thermal_diffusivity_mm2_per_s": 0.66, "isochoric_heat_capacity_MJ_per_m3_K": 1.63, "heat_carriers": {"median_free_path_nm": 17, "median_speed_km_per_s": 1.6, "median_lifetime_ps": 9.0, "percent_of_heat_capacity_that_carries_half_the_heat": 0.77}, "heat_carriers_along_the_best_direction": {"median_speed_km_per_s": 1.6, "median_lifetime_ps": 5.4, "percent_of_heat_capacity_that_carries_half_the_heat": 1.2}, "heat_carriers_along_the_worst_direction": {"median_speed_km_per_s": 1.2, "median_lifetime_ps": 14, "percent_of_heat_capacity_that_carries_half_the_heat": 0.23}, "frequency_below_which_heat_is_carried_cm-1": {"50%": 29, "90%": 245}, "percent_of_heat_by_frequency_cm-1": {"0 to 50": 68, "50 to 100": 12, "100 to 150": 3, "150 to 200": 3, "200 to 250": 5, "250 to 300": 4, "300 to 350": 3, "over 350": 3}, "percent_of_heat_by_branch": {"1": 16, "2": 23, "3": 13, "4": 4, "5": 6, "6": 2, "7 to 72": 35}, "modes_that_carry_the_most_heat": [{"branch": 2, "at": "q = (0, 0, 1/3)", "equivalent_wavevectors": 2, "frequency_cm-1": 15, "speed_km_per_s": 1.7, "lifetime_ps": 97, "percent_of_heat": 4.8}, {"branch": 2, "at": "q = (0, 1/5, 1/3)", "equivalent_wavevectors": 4, "frequency_cm-1": 17, "speed_km_per_s": 1.7, "lifetime_ps": 49, "percent_of_heat": 3.5}, {"branch": 3, "at": "q = (1/9, 1/5, 0)", "equivalent_wavevectors": 4, "frequency_cm-1": 29, "speed_km_per_s": 3.6, "lifetime_ps": 15, "percent_of_heat": 3.5}, {"branch": 3, "at": "q = (1/9, 0, 0)", "equivalent_wavevectors": 2, "frequency_cm-1": 26, "speed_km_per_s": 3.9, "lifetime_ps": 20, "percent_of_heat": 3.4}, {"branch": 2, "at": "q = (1/9, 0, 0)", "equivalent_wavevectors": 2, "frequency_cm-1": 11, "speed_km_per_s": 1.8, "lifetime_ps": 75, "percent_of_heat": 2.8}, {"branch": 1, "at": "q = (1/9, 0, 0)", "equivalent_wavevectors": 2, "frequency_cm-1": 11, "speed_km_per_s": 1.8, "lifetime_ps": 75, "percent_of_heat": 2.6}, {"branch": 1, "at": "q = (1/9, 1/5, 0)", "equivalent_wavevectors": 4, "frequency_cm-1": 14, "speed_km_per_s": 1.7, "lifetime_ps": 44, "percent_of_heat": 2.3}, {"branch": 3, "at": "q = (0, 1/5, 0)", "equivalent_wavevectors": 2, "frequency_cm-1": 16, "speed_km_per_s": 3.0, "lifetime_ps": 29, "percent_of_heat": 2.3}], "heat_capacity_weighted_anharmonic_linewidth_percent_of_frequency": 4.1, "cubic_forces_at_classical_thermal_displacements_percent_of_harmonic": 24, "four_phonon_percent_of_heat_carrying_phonons_scattering": 16, "tunnelling_percent_of_conductivity": 14}, "structure": {"cell": {"a": 5.995, "b": 12.58, "c": 13.794}, "sites": [["Cs", "8f", 0, 0.0562, 0.1395], ["Cs", "8f", 0, 0.1377, 0.574], ["Co", "8f", 0, 0.2396, 0.3239], ["O", "8e", 0.25, 0.2659, 0.25], ["O", "8f", 0, 0.1044, 0.3563], ["O", "8f", 0, 0.1767, 0.9252]], "relaxed_in": "r²SCAN+U (U = 2.3 eV on Co)", "starting_structure": "a calculated one from the Materials Project"}, "ground_state": {"method": "r²SCAN+U", "program": "dft", "energy_above_hull_meV_per_atom": 0, "magnetic_order": "antiferromagnetic"}, "notes_on_the_results": {"notes": ["The conductivity would be 20% higher without four-phonon scattering, and 2% lower in the relaxation-time approximation.", "Our own correction for the longest sound waves, which phono3py's mesh samples poorly, gives 13% of the conductivity.", "The grains' walls are taken to scatter every phonon. The conductivity in grains includes 0.15 W/(m K) of tunnelling, which was calculated again with the walls' scattering added to the modes' widths. The values by axis within one grain include tunnelling.", "Tunnelling isn't calculated again for the mean values without four-phonon scattering and with one isotope of each element, but is held at 0.15 W/(m K).", "By the fitted force constants, the lowest optical mode at Γ is 29 cm⁻¹, with 90% of its kinetic energy on Cs (60% on Cs1 and 30% on Cs2); and the lowest mode of the waves that double the cell, at q = (0, 0, 1/2), is 16 cm⁻¹, moving the atoms mostly along b, with 73% of its kinetic energy on Cs (37% on Cs1 and 36% on Cs2), 15% on Co and 12% on O. Under 40 cm⁻¹ the fit can be off by tens of cm⁻¹, and can hide a weak instability. A mode can be low because its atoms are heavy, so these shares needn't show which atom is held most loosely.", "At 300 K its phonons are strongly damped. Heat then also shifts their frequencies, which is left out, and can change the value by a third or more.", "A separate calculation of its harmonic spectrum, by frozen waves, found no imaginary mode at its own wavevectors."]}, "run_times": {"this_property": ["Drawing of randomly displaced supercells: 3 s on 4 vCPUs (AMD EPYC).", "r²SCAN+U single point, 34 runs (spin-polarised): from 75 s (192 atoms, 1 k-point) to 10 min (240 atoms, 2×2×2 k-mesh) on 16 vCPUs, summing to 91 min.", "PBEsol+U single point (48 atoms, 8 k-points, spin-polarised): 45 s on 4 vCPUs (AMD EPYC).", "PBEsol+U single point (48 atoms, 40 k-points, spin-polarised): 32 s on 16 vCPUs (AMD EPYC).", "PBEsol+U relaxation (48 atoms, 8 k-points, spin-polarised, 6 steps): 23 s on 16 vCPUs (AMD EPYC).", "PBEsol+U single point with band energies, 3 runs (48 atoms, 40 k-points, spin-polarised): from 48 s (bands at 15 k-points) to 83 s (bands at 39 k-points) on 16 vCPUs (AMD EPYC), summing to 3.2 min.", "PBEsol+U DFPT permittivity and Born charges with their ground state (48 atoms, 24 k-points, further k-points of its own for the field's response, spin-polarised): 2.8 min on 16 vCPUs (AMD EPYC).", "phono3py and FourPhonon, phonon Boltzmann transport with three-phonon scattering and randomly sampled four-phonon processes, after a fit of force constants to given forces (24 atoms, 270 three-phonon q-points): 6.2 min on 16 vCPUs (AMD EPYC).", "Together these used 28 vCPU-hours."]}}